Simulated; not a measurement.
{"formula": "ScRuSbO6", "space_group": "P4_2nm", "property": "piezoelectric response", "method": {"name": "r²SCAN, from the Berry phases and stresses of strained cells, the Born charges and the vibrations at Γ, at 0 K, with those charges from Berry phases, and with the electronic permittivity in HSE06, in its magnetic order", "program": "dft", "known_error": "In our tests of r²SCAN on three crystals like wurtzite, d₃₃ was 2 to 20% from the measured one, and a soft crystal's coefficients, or those whose electrons' and atoms' parts largely cancel, can be much further off; none of those tests was on a magnet."}, "notes": ["Perturbation theory here doesn't take r²SCAN with spin, so the electronic permittivity, on which k² and g rest in part, is HSE06's. In our tests HSE06's electronic permittivity was 5% below the measured one in MnO, and 7 to 25% below PBEsol+U's in four oxides.", "The coefficients are the independent ones of one domain, in Voigt's notation, with x along a and y in the plane of a and b. e is for a held strain, and d for a free crystal. Both change sign in the inverted crystal.", "The values leave out spin–orbit coupling.", "The remaining notes are on the crystal's structure and ground state.", "The magnetic orders were compared without spin–orbit coupling, which is strong on Ru, and can change which is lowest.", "r²SCAN can choose the wrong magnetic order, or give one to a crystal that really has none."], "caution": "The crystal's structure or ground state is in some doubt; see the notes after the results.", "values": {"largest_longitudinal_e_C_per_m2": 0.28, "largest_longitudinal_d_pC_per_N": 1.7, "largest_shear_d_pC_per_N": 2.9, "size_of_hydrostatic_d_pC_per_N": 1.3, "largest_longitudinal_g_mV_m_per_N": 12.9, "largest_thickness_coupling_k2_percent": 0.1, "largest_shear_thickness_coupling_k2_percent": 0.7, "largest_clamped_film_e31f_C_per_m2": 0.51, "largest_harvesting_figure_GPa": 1.9, "e_C_per_m2": {"e15": 0.21, "e31": 0.4, "e33": -0.23}, "d_pC_per_N": {"d15": 2.0, "d31": 1.5, "d33": -1.7}, "elastic_constants_GPa": {"C11": 271, "C12": 188, "C13": 163, "C33": 417, "C44": 105, "C66": 210}}, "structure": {"cell": {"a": 4.679, "c": 9.415}, "sites": [["Sc", "2a", 0, 0, 0], ["Ru", "2a", 0, 0, 0.3304], ["Sb", "2a", 0, 0, 0.664], ["O", "4c", 0.1866, 0.1866, 0.4956], ["O", "4c", 0.2004, 0.2004, 0.1661], ["O", "4c", 0.2017, 0.2017, 0.8235]], "relaxed_in": "r²SCAN", "starting_structure": "a calculated one from the Alexandria database"}, "ground_state": {"method": "r²SCAN", "program": "dft", "energy_above_hull_meV_per_atom": 39, "magnetic_order": "antiferromagnetic"}, "notes_on_the_results": {"notes": ["The longitudinal e is largest in size along any direction 59° from c, at +0.28 C/m². Of that, −0.10 comes from the electrons with the atoms held, and +0.38 from the atoms' shifts, to which the vibration at 495 cm⁻¹ (99% O, by kinetic energy) gives +0.27.", "A plate's most nearly longitudinal thickness vibration has a coupling k² of up to 0.1%, with the plate's normal along (x, y, z) = (0.89, 0.00, 0.45). Along it, the static permittivity with the cell held is 18.4, and the stiffness against stretching is 310 GPa. A shear thickness vibration's k² is up to 0.7%, with the normal along (x, y, z) = (0.55, 0.00, 0.83). Its motion is along (x, y, z) = (0.88, 0.00, −0.47), with an e of 0.30 C/m² in size and a stiffness at zero field of 89.9 GPa. The static permittivity along that normal is 16.2.", "In a film that its substrate holds in the plane, the transverse coefficient e₃₁,f, which is the charge on its faces for a stretch in the plane, is up to 0.51 C/m² in size, with the film's normal along (x, y, z) = (0.22, 0.22, 0.95). With that normal, e₃₁,f is +0.51 C/m² for a stretch along (x, y, z) = (0.71, −0.71, 0.00), against +0.30 for one across that. Of the +0.51, −0.04 comes from the electrons with the atoms held, and +0.55 from the atoms' shifts, to which the vibration at 320 cm⁻¹ (74% Sc and 23% Ru, by kinetic energy) gives +0.38. The harvesting figure e₃₁,f²/ε is up to 1.9 GPa, with the normal along (x, y, z) = (0.18, 0.18, 0.97), where the film's relative permittivity is 15.2.", "In size, the largest longitudinal d is 1.7 pC/N, along c. The largest voltage coefficient g of a plate with electrodes on its faces, which is d over the free crystal's permittivity, both along its normal, is 12.9 mV m/N, along c. The largest shear coefficient of any cut is 2.9 pC/N in size, with the field along any direction 31° from c, and the shear in a plane that contains the field. The hydrostatic coefficient, which is the polarisation that an equal pressure on all sides gives, is 1.3 pC/N in size. For a field along the polar axis, in whichever sense gives the larger result, the least of the three principal strain coefficients is −1.5 pC/N.", "For comparison, the crystal was relaxed again and calculated wholly in PBEsol, with a U of 3.5 eV on Ru. Its volume there is 0.3% smaller. Its gap on the k-mesh is then 1.68 eV. That gives a largest longitudinal e of 0.25 C/m² and d of 1.7 pC/N. That relaxation, and any run in PBEsol with phonons or Berry phases, count in this record's times, but not in its values.", "The remaining notes are on the crystal's structure and ground state.", "Without a U, the gap in r²SCAN of a compound with moments on an open d shell can be several times too narrow."]}, "run_times": {"this_property": ["r²SCAN finite-difference Γ-point phonons with their ground state (36 atoms, 75 k-points, spin-polarised): 41 min on 16 vCPUs (Intel Xeon).", "r²SCAN single point with Berry-phase polarisation, 27 runs (36 atoms, spin-polarised): from 83 s to 7.0 min (both of those: 6×6×6 k-mesh) on 16 vCPUs, summing to 99 min.", "HSE06 single point (36 atoms, 32 k-points, spin-polarised): 2.8 min on 16 vCPUs (Intel Xeon).", "HSE06 DFPT permittivity and Born charges with their ground state (36 atoms, 32 k-points, further k-points of its own for the field's response, spin-polarised): 23 min on 32 vCPUs (Intel Xeon).", "PBEsol+U single point, 2 runs (36 atoms, 32 k-points, spin-polarised): 31 to 34 s each on 4 vCPUs (AMD EPYC).", "PBEsol+U single point (36 atoms, 100 k-points, spin-polarised): 20 s on 16 vCPUs (AMD EPYC).", "PBEsol+U search for the lowest filling of the orbitals (36 atoms, 9 k-points, spin-polarised, light settings): 1.9 min on 4 vCPUs (AMD EPYC).", "PBEsol+U relaxation (36 atoms, 32 k-points, spin-polarised, 8 steps): 18 s on 16 vCPUs (AMD EPYC).", "PBEsol+U single point with band energies, 2 runs (36 atoms, 100 k-points, spin-polarised): 39 s (bands at 37 k-points) and 42 s (bands at 41 k-points) on 16 vCPUs (AMD EPYC).", "PBEsol+U DFPT Γ-point phonons, permittivity and Born charges with their ground state (36 atoms, 32 k-points, further k-points of its own for the field's response, spin-polarised): 7.3 min on 16 vCPUs (Intel Xeon).", "PBEsol+U single point with Berry-phase polarisation, 5 runs (36 atoms, 5×5×5 k-mesh, spin-polarised): 28 s to 1.9 min each on 16 vCPUs (Intel Xeon), summing to 6.0 min.", "Together these used 55 vCPU-hours."]}}